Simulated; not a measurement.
{"formula": "Cr6GaAl", "space_group": "Pm-3", "property": "orbital make-up of the electronic states", "method": {"name": "r²SCAN, with Löwdin's projections of the states", "program": "our DFT code", "known_error": "In our tests on 61 crystals, our DFT code and VASP agreed within 0.05 eV on a centre and 1 point on a share nine times in ten, but another choice of orbitals often changes a share by 10 to 60% of itself, and typically moves a centre by 0.1 eV, or by 0.3 for an early metal's d and 0.7 for a metal's p."}, "notes": ["Our DFT code projects the states on free atoms' orbitals, made orthogonal by Löwdin's method, and our own script averages over energy, so counts and shares are approximate.", "A shell's centre is the mean energy of the middle 80% of its filled states, over all its element's atoms, and its marks are the means around their 10% and 90% points. Its count includes its share of the bonds, so a formally empty shell has one too.", "Energies are from the Fermi level, and states are counted down to −17 eV. A shell may have gaps between its marks, so its centre is a mean and needn't be a level. Weight in a distant band can pull a mark far out, and the centre too.", "Densities of states are of both spins, and are converged to about 5%, except beside narrow peaks and in dips. Those at the Fermi level are averaged over about 0.1 eV, so beside a steep edge they take in its tail.", "The rest of the states lies in shells that aren't named, such as most elements' outer s, or in no orbital, as between the atoms. Most metals' empty p shells aren't projected on, so their neighbours' counts and shares take in part of that weight.", "The remaining notes are on the crystal's structure and ground state.", "r²SCAN puts the magnetic metals Cr, Fe and Co too low in energy beside many of their compounds, so one that has been made can seem unstable, most of all where that element is among its competing phases.", "r²SCAN can give a metal moments that are too large, or that the real one lacks, and can choose the wrong order.", "r²SCAN's large moments on Cr made several metals' volumes over 5% too large in our tests."], "caution": "The crystal's structure or ground state is in some doubt; see the notes after the results.", "values": {"filled_shells": {"Cr 3d": {"electrons_per_atom": 5.0, "centre_eV": -2.52, "lower_mark_eV": -4.1, "upper_mark_eV": -1.1}, "Ga 4s": {"electrons_per_atom": 1.2, "centre_eV": -7.59, "lower_mark_eV": -9.0, "upper_mark_eV": -3.2}, "Ga 4p": {"electrons_per_atom": 2.7, "centre_eV": -3.42, "lower_mark_eV": -5.7, "upper_mark_eV": -1.1}, "Al 3p": {"electrons_per_atom": 2.6, "centre_eV": -3.35, "lower_mark_eV": -5.5, "upper_mark_eV": -1.1}}, "states_at_the_fermi_level_per_eV_per_atom": 0.38, "mean_states_per_eV_per_atom_in_ranges_from_the_fermi_level": {"−1.5 to 0 eV": 0.52, "−0.3 to 0 eV": 0.27, "0 to 0.3 eV": 0.57, "0 to 1.5 eV": 0.87}, "shares_at_the_fermi_level_percent": {"Cr 3d": 68, "Ga 4p": 8, "Al 3p": 7, "Ga 4s": 1, "the rest": 16}, "states_at_the_fermi_level_per_eV_per_atom_of_its_element": {"Cr 3d": 0.34, "Ga 4s": 0.037, "Ga 4p": 0.24, "Al 3p": 0.22}}, "structure": {"cell": {"a": 4.869}, "sites": [["Cr", "6f", 0.2503, 0, 0.5], ["Ga", "1a", 0, 0, 0], ["Al", "1b", 0.5, 0.5, 0.5]], "relaxed_in": "r²SCAN", "starting_structure": "a guess, made by putting other elements into another crystal's structure, and relaxing or resizing it with learned potentials"}, "ground_state": {"method": "r²SCAN", "program": "our DFT code", "energy_above_hull_meV_per_atom": 106, "magnetic_order": "antiferromagnetic"}, "notes_on_the_results": {"notes": ["Within 1.5 eV of the Fermi level the density of states, per eV and atom and averaged over about 0.1 eV, is highest (1.41) at +1.40 eV. Within 1.5 eV of the Fermi level it is lowest (0.25) at −0.20 eV.", "The remaining notes are on the crystal's structure and ground state.", "In its magnetic order, a distortion strains the crystal by up to 0.4% and shifts atoms by up to 0.09 Å, which is averaged out in the structure that is given."]}, "run_times": {"this_property": ["Our DFT code, r²SCAN single point with density of states (8 atoms, 7×7×7 k-mesh, 14×14×14 k-mesh for the density of states, spin-polarised): 64 s on 16 vCPUs (AMD EPYC)."]}}